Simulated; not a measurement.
{"material": "C2/m TaSb₂(001) on C2/m Ni₃Sn₄(20-1)", "family": "joints between two conductors", "design": {"substrate": "Ni3Sn4", "film": "TaSb2", "fit": 1}, "method": "One abrupt interface between two stoichiometric slabs in vacuum, at 0 K, with the film strained to the substrate. Indices are on the axes of each space group's standard setting. Each crystal was relaxed beforehand in r²SCAN+rVV10 in VASP. The learned potential PET-MAD ranked its faces and endings, and with D3 chose the arrangement, and but for magnetic metals and some other magnets set the film's thinning and inner displacements and each slab's far face, which DFT holds as they are. r²SCAN+rVV10 in our DFT code (PAW, 480 eV, dipole correction) relaxed up to 6 Å on each side of the interface, and the same atoms of each slab alone, for up to three pairs of endings. The values are those of the pair with the highest work of separation less the cost of its two cuts, which is the potential's less what the bare slabs gain in DFT.", "check_against_measurements": {"summary": "The works were compared with published values for 30 pairs. The 6 pairs of solid elements, whose values rest on estimated surface energies, were 0.27 J/m² off (root mean square), but the 24 of a metal on a carbide, nitride or boride, mostly measured as liquid drops and then raised by 28% (the median by which the solid metals' calculated surface energies exceed their liquids' measured surface tensions), were 1.3 J/m² too high on average, and their differences hardly beat predicting none (1.15 against 1.26 J/m²). The work functions of 41 faces, nearly all of elements, were 0.31 eV off, and 0.11 eV too low on average. Works between other compounds, and the distance, are unchecked. About a fifth of the library was added after this comparison: most of its magnets, ordered alloys and semimetals, every crystal of over 24 atoms, and those with Pr, Nd or a noble gas.", "properties": {"work of separation": {"bar": "missed, with an error in a change of 1.18 J/m², against a bar of 0.45 and 1.44 for predicting no change", "least_change_taken_as_resolved": "1.45 J/m²"}, "contact potential": {"bar": "missed, with an error in a change of 0.41 eV, against a bar of 0.30 and 0.82 for predicting no change", "least_change_taken_as_resolved": "0.45 eV"}}}, "warnings": ["Nothing tests how far the two crystals would react in time, or whether this interface could be grown. Other faces, endings or oxygen contents can give very different values."], "caution": "Some of these results are doubtful; see the notes after them.", "substrate": {"formula": "Ni3Sn4", "space_group": "C2/m", "lattice_lengths_A": [12.135, 4.041, 5.201], "face": "(20-1)", "cells_in_the_ending": 1, "outer_planes_before_relaxing": "Sn, Ni at 0.3 Å, Ni at 0.7 Å, Ni at 1.2 Å", "on_the_relaxed_bare_face": "each element's outermost atom lies at a depth of 0.0 Å for Sn and 0.5 Å for Ni", "bare_work_function_eV": 4.45}, "film": {"formula": "TaSb2", "space_group": "C2/m", "lattice_lengths_A": [10.245, 3.672, 8.328], "face": "(001)", "cells_in_the_ending": 1, "outer_planes_before_relaxing": "Ta, Sb at 0.6 Å, Sb at 2.2 Å, Ta at 2.7 Å", "on_the_relaxed_bare_face": "each element's outermost atom lies at a depth of 0.0 Å for Sb and 0.1 Å for Ta", "note": "The lattice lengths are the unstrained crystal's, and the bare levels the strained film's.", "bare_work_function_eV": 3.84}, "fit": "6 cells of TaSb₂(001) on 4 of Ni₃Sn₄(20-1), with [010] along [1-12], in 111.2 Å² and 156 atoms; the film is strained by +2.5% and −3.8% in the plane and +0.6% along its normal", "values": {"work_of_separation_J_per_m2": 2.5, "shortest_distance_across_A": 2.47, "contact_potential_eV": -0.61}, "standard_errors": {}, "definitions": {"work_of_separation_J_per_m2": "The energy to part the interface into two relaxed slabs, with the film still strained.", "shortest_distance_across_A": "The shortest distance between an atom of the substrate and one of the film.", "contact_potential_eV": "The film's work function less the substrate's, on the bare faces that join."}, "search": ["the learned potential PET-MAD, with D3's dispersion, relaxed 126 placings of 9 pairs of endings, and has a work of separation of 2.73 J/m² for this one", "Ni₃Sn₄ ends, before relaxing and in one cell of its face, in Sn, Ni at 0.3 Å, Ni at 0.7 Å, Ni at 1.2 Å", "TaSb₂ ends, before relaxing and in one cell of its face, in Ta, Sb at 0.6 Å, Sb at 2.2 Å, Ta at 2.7 Å"], "other_endings": ["in the same DFT with Ni₃Sn₄ ending in Sn₂, Sn at 1.6 Å, Ni at 1.9 Å, Ni at 2.4 Å, which ranks 0.48 J/m² behind: contact potential −0.89 eV and work of separation 2.04 J/m², with a bare work function of 4.73 eV for Ni₃Sn₄ and Ta–Sn nearest across (its joined cell's furthest atom, of Ni, moved 0.55 Å)", "in the same DFT with Ni₃Sn₄ ending in Sn, Sn at 1.3 Å, Ni at 1.7 Å, Ni at 2.1 Å (the cut goes through a plane of Sn₂, and leaves it partly filled, with Sn), which ranks 0.73 J/m² behind: contact potential −0.59 eV and work of separation 1.80 J/m², with a bare work function of 4.42 eV for Ni₃Sn₄ and Ta–Sn nearest across (its joined cell's furthest atom, of Sn, moved 1.67 Å; less sure, for a rearranged joined cell)"], "bonding": "shortest distance across 2.47 Å (Ta–Ni, the film's atom first); contacts within 1.17 times their covalent radii and 0.7 Å of both atoms' shortest: Ta–Ni 11.7 per nm² at 2.47–3.31 Å, Sb–Ni 4.5 per nm² at 2.54–2.83 Å, Ta–Sn 8.1 per nm² at 2.73–3.25 Å, Sb–Sn 2.7 per nm² at 2.93–3.16 Å", "structure": {"cell_A": [[-2.02, 6.879, 0.0], [-14.142, -6.879, 0.0], [0.0, 0.0, 40.32]], "symbols": "Sn Sn Sn Ni Ni Ni Sn Sn Sn Sn Ni Ni Ni Sn Sn Sn Sn Ni Ni Ni Sn Sn Sn Sn Ni Ni Ni Sn Sn Sn Sn Ni Ni Ni Sn Sn Sn Sn Ni Ni Ni Sn Sn Sn Sn Ni Ni Ni Sn Sn Sn Sn Ni Ni Ni Sn Sn Sn Sn Ni Ni Ni Sn Sn Sn Sn Ni Ni Ni Sn Sn Sn Sn Ni Ni Ni Sn Sn Sn Sn Ni Ni Ni Sn Sb Sb Ta Sb Sb Ta Sb Sb Ta Sb Sb Ta Sb Sb Ta Sb Sb Ta Sb Sb Ta Sb Sb Ta Sb Sb Ta Sb Sb Ta Sb Sb Ta Sb Sb Ta Sb Sb Ta Sb Sb Ta Sb Sb Ta Sb Sb Ta Sb Sb Ta Sb Sb Ta Sb Sb Ta Sb Sb Ta Sb Sb Ta Sb Sb Ta Sb Sb Ta Sb Sb Ta", "substrate_atoms": 84, "positions_from_the_learned_potential_A": [[-10.11, 2.36, 7.13], [-6.06, -2.14, 7.34], [-8.08, -0.07, 8.7], [-8.08, -2.72, 9.11], [-10.1, 1.39, 9.46], [-6.06, -1.28, 9.96], [-8.08, 2.89, 10.09], [-8.08, -1.81, 11.55], [-10.1, 0.52, 11.82], [-8.08, 2.7, 13.13], [-8.08, -0.02, 13.46], [-8.08, -2.73, 13.88], [-10.09, 1.41, 14.3], [-6.07, -1.29, 14.62], [-8.11, 0.83, 16.02], [-8.1, -3.64, 16.2], [-6.05, -1.59, 17.58], [-8.09, 2.62, 17.85], [-12.13, 0.04, 18.31], [-7.96, -2.72, 18.78], [-10.21, 1.59, 18.91], [-6.07, 2.36, 7.13], [-4.04, 4.74, 7.34], [-4.04, -0.07, 8.7], [-6.06, 4.16, 9.11], [-6.06, 1.39, 9.46], [-4.04, 5.6, 9.96], [-4.04, 2.89, 10.09], [-4.04, -1.81, 11.55], [-6.06, 0.52, 11.82], [-4.04, 2.7, 13.13], [-4.04, -0.02, 13.46], [-6.06, 4.15, 13.88], [-6.07, 1.38, 14.32], [-4.04, 5.59, 14.65], [-4.03, 0.82, 15.97], [-6.07, 3.18, 16.2], [-4.11, 5.25, 17.65], [-3.98, 2.62, 17.78], [-8.05, -0.01, 18.59], [-6.14, 4.07, 18.8], [-5.96, 1.46, 18.84], [-2.02, 2.36, 7.13], [-14.14, -2.14, 7.34], [-2.02, 6.81, 8.7], [-2.02, 4.16, 9.11], [-2.02, 1.39, 9.46], [-14.14, -1.28, 9.96], [-14.14, -3.99, 10.09], [-2.02, 5.07, 11.55], [-2.02, 0.52, 11.82], [-14.14, -4.18, 13.13], [-2.02, 6.85, 13.46], [-2.02, 4.15, 13.88], [-2.04, 1.4, 14.28], [-14.14, -1.28, 14.65], [-14.13, -6.0, 15.86], [-2.04, 3.24, 16.13], [-14.08, -1.52, 17.69], [-14.15, -4.12, 17.63], [-4.08, -0.14, 18.43], [-1.99, 4.14, 18.61], [-1.91, 1.35, 18.64], [-12.13, -4.52, 7.13], [-10.1, -2.14, 7.34], [-12.12, -0.07, 8.7], [-12.12, -2.72, 9.11], [-12.12, -5.49, 9.46], [-10.1, -1.28, 9.96], [-10.1, -3.99, 10.09], [-12.12, -1.81, 11.55], [-14.14, 0.52, 11.82], [-10.1, -4.18, 13.13], [-12.12, -0.02, 13.46], [-12.12, -2.73, 13.88], [-12.11, -5.45, 14.26], [-10.1, -1.28, 14.71], [-12.13, 0.9, 15.91], [-12.09, -3.58, 16.16], [-10.07, -1.51, 17.87], [-10.15, -4.1, 17.81], [-2.04, 6.71, 18.19], [-12.11, -2.7, 18.87], [-12.25, -5.43, 18.6], [-8.07, 0.58, 33.19], [-9.69, -1.79, 32.54], [-9.25, 0.2, 30.52], [-12.02, -0.79, 29.99], [-9.39, -1.75, 28.35], [-7.78, 0.72, 27.78], [-11.8, -0.72, 25.78], [-9.22, 0.23, 25.3], [-7.82, -1.2, 23.33], [-10.63, -2.23, 22.81], [-8.96, 0.14, 21.12], [-11.75, -0.74, 20.61], [-12.45, -2.86, 33.19], [-14.07, -5.23, 32.54], [-13.63, -3.24, 30.52], [-2.25, 2.65, 29.99], [-13.76, -5.19, 28.35], [-12.16, -2.72, 27.78], [-2.03, 2.72, 25.78], [-13.6, -3.21, 25.3], [-12.19, -4.64, 23.27], [-0.83, 1.22, 22.7], [-13.44, -3.14, 21.05], [-2.15, 2.98, 20.82], [-2.69, 0.58, 33.19], [-4.31, -1.79, 32.54], [-3.87, 0.2, 30.52], [-6.63, -0.79, 29.99], [-4.0, -1.75, 28.35], [-2.39, 0.72, 27.78], [-6.41, -0.72, 25.78], [-3.84, 0.23, 25.3], [-2.46, -1.19, 23.29], [-5.23, -2.21, 22.83], [-3.6, 0.24, 21.05], [-6.25, -0.98, 20.45], [-7.06, -2.86, 33.19], [-10.7, 1.65, 32.54], [-8.24, -3.24, 30.52], [-11.01, -4.23, 29.99], [-10.4, 1.69, 28.35], [-6.77, -2.72, 27.78], [-10.79, -4.16, 25.78], [-8.21, -3.21, 25.3], [-8.82, 2.21, 23.28], [-11.59, 1.2, 22.77], [-8.15, -3.11, 21.27], [-10.68, -4.2, 20.57], [-13.46, 0.58, 33.19], [-15.08, -1.79, 32.54], [-14.64, 0.2, 30.52], [-3.26, 6.09, 29.99], [-14.77, -1.75, 28.35], [-13.17, 0.72, 27.78], [-3.04, 6.16, 25.78], [-14.61, 0.23, 25.3], [-13.21, -1.22, 23.33], [-1.84, 4.74, 22.9], [-14.42, 0.23, 21.23], [-2.92, 6.01, 20.5], [-3.7, 4.02, 33.19], [-5.32, 1.65, 32.54], [-4.88, 3.64, 30.52], [-7.64, 2.65, 29.99], [-5.01, 1.69, 28.35], [-3.4, 4.16, 27.78], [-7.42, 2.72, 25.78], [-4.85, 3.67, 25.3], [-3.5, 2.22, 23.26], [-6.23, 1.2, 22.6], [-4.79, 3.8, 21.08], [-7.65, 2.89, 20.56]], "relaxed_positions_A": [[-10.11, 2.36, 7.13], [-6.06, -2.14, 7.34], [-8.08, -0.07, 8.7], [-8.08, -2.72, 9.11], [-10.1, 1.39, 9.46], [-6.06, -1.28, 9.96], [-8.08, 2.89, 10.09], [-8.08, -1.81, 11.55], [-10.1, 0.52, 11.82], [-8.08, 2.7, 13.13], [-8.08, -0.02, 13.46], [-8.08, -2.73, 13.88], [-10.09, 1.42, 14.29], [-6.07, -1.27, 14.68], [-8.11, 0.85, 16.02], [-8.09, -3.63, 16.22], [-6.03, -1.56, 17.65], [-8.08, 2.63, 17.85], [-12.1, 0.05, 18.36], [-7.93, -2.68, 18.84], [-10.2, 1.62, 18.99], [-6.07, 2.36, 7.13], [-4.04, 4.74, 7.34], [-4.04, -0.07, 8.7], [-6.06, 4.16, 9.11], [-6.06, 1.39, 9.46], [-4.04, 5.6, 9.96], [-4.04, 2.89, 10.09], [-4.04, -1.81, 11.55], [-6.06, 0.52, 11.82], [-4.04, 2.7, 13.13], [-4.04, -0.02, 13.46], [-6.06, 4.15, 13.88], [-6.06, 1.4, 14.29], [-4.04, 5.6, 14.68], [-4.01, 0.84, 15.98], [-6.07, 3.18, 16.21], [-4.11, 5.25, 17.67], [-3.98, 2.63, 17.8], [-8.07, -0.0, 18.58], [-6.17, 4.12, 18.93], [-5.94, 1.48, 18.86], [-2.02, 2.36, 7.13], [-14.14, -2.14, 7.34], [-2.02, 6.81, 8.7], [-2.02, 4.16, 9.11], [-2.02, 1.39, 9.46], [-14.14, -1.28, 9.96], [-14.14, -3.99, 10.09], [-2.02, 5.07, 11.55], [-2.02, 0.52, 11.82], [-14.14, -4.18, 13.13], [-2.02, 6.85, 13.46], [-2.02, 4.15, 13.88], [-2.04, 1.42, 14.26], [-14.13, -1.25, 14.69], [-14.14, -6.01, 15.89], [-2.03, 3.25, 16.15], [-14.07, -1.51, 17.75], [-14.12, -4.1, 17.64], [-4.02, -0.13, 18.51], [-2.0, 4.13, 18.68], [-1.88, 1.38, 18.68], [-12.13, -4.52, 7.13], [-10.1, -2.14, 7.34], [-12.12, -0.07, 8.7], [-12.12, -2.72, 9.11], [-12.12, -5.49, 9.46], [-10.1, -1.28, 9.96], [-10.1, -3.99, 10.09], [-12.12, -1.81, 11.55], [-14.14, 0.52, 11.82], [-10.1, -4.18, 13.13], [-12.12, -0.02, 13.46], [-12.12, -2.73, 13.88], [-12.11, -5.43, 14.26], [-10.1, -1.27, 14.72], [-12.11, 0.9, 15.94], [-12.06, -3.58, 16.17], [-10.07, -1.52, 17.93], [-10.13, -4.11, 17.82], [-2.03, 6.7, 18.25], [-12.11, -2.67, 18.99], [-12.24, -5.41, 18.64], [-8.12, 0.56, 33.29], [-9.74, -1.81, 32.64], [-9.3, 0.18, 30.62], [-12.07, -0.81, 30.08], [-9.44, -1.77, 28.44], [-7.83, 0.71, 27.87], [-11.85, -0.74, 25.87], [-9.27, 0.21, 25.4], [-7.88, -1.22, 23.42], [-10.68, -2.27, 22.86], [-9.02, 0.15, 21.24], [-11.8, -0.75, 20.68], [-12.5, -2.88, 33.29], [-14.12, -5.25, 32.64], [-13.68, -3.26, 30.62], [-2.3, 2.63, 30.08], [-13.81, -5.21, 28.44], [-12.2, -2.73, 27.87], [-2.08, 2.7, 25.87], [-13.65, -3.23, 25.4], [-12.25, -4.65, 23.35], [-0.9, 1.17, 22.76], [-13.48, -3.15, 21.17], [-2.19, 2.97, 20.88], [-2.74, 0.56, 33.29], [-4.35, -1.81, 32.64], [-3.92, 0.18, 30.62], [-6.68, -0.81, 30.08], [-4.05, -1.77, 28.44], [-2.44, 0.71, 27.87], [-6.46, -0.74, 25.87], [-3.89, 0.21, 25.4], [-2.51, -1.21, 23.38], [-5.31, -2.24, 22.84], [-3.66, 0.21, 21.16], [-6.35, -0.87, 20.53], [-7.11, -2.88, 33.29], [-10.75, 1.63, 32.64], [-8.29, -3.26, 30.62], [-11.06, -4.25, 30.08], [-10.45, 1.67, 28.44], [-6.82, -2.73, 27.87], [-10.84, -4.18, 25.87], [-8.26, -3.23, 25.4], [-8.88, 2.19, 23.38], [-11.66, 1.17, 22.87], [-8.14, -3.13, 21.33], [-10.75, -4.22, 20.69], [-13.51, 0.56, 33.29], [-15.13, -1.81, 32.64], [-14.69, 0.18, 30.62], [-3.31, 6.07, 30.08], [-14.82, -1.77, 28.44], [-13.21, 0.71, 27.87], [-3.09, 6.14, 25.87], [-14.66, 0.21, 25.4], [-13.26, -1.24, 23.41], [-1.91, 4.72, 22.97], [-14.46, 0.22, 21.3], [-3.01, 5.96, 20.53], [-3.75, 4.0, 33.29], [-5.36, 1.63, 32.64], [-4.93, 3.62, 30.62], [-7.69, 2.63, 30.08], [-5.06, 1.67, 28.44], [-3.45, 4.14, 27.87], [-7.47, 2.7, 25.87], [-4.9, 3.65, 25.4], [-3.53, 2.21, 23.31], [-6.3, 1.16, 22.72], [-4.84, 3.76, 21.18], [-7.66, 2.74, 20.65]], "largest_force_eV_per_A": 0.062}, "notes_on_the_results": {"warnings": ["TaSb₂ has few states at its Fermi level, which its faces, strain or doping can therefore move, and it's calculated without spin–orbit coupling."]}, "run_times": ["structure search with the learned potential PET-MAD and D3 (156 atoms): 341 s on 16 vCPUs (Intel Xeon).", "r²SCAN+rVV10 relaxation of a slab in our DFT code, 7 runs (72 to 156 atoms): 113 to 894 s each on 16 vCPUs (Intel Xeon).", "r²SCAN+rVV10 single point of a slab in our DFT code, 3 runs (156 atoms): 471 to 597 s each on 60 vCPUs (Intel Xeon).", "r²SCAN+rVV10 single point of a slab in our DFT code, 4 runs (72 to 84 atoms): 156 to 353 s each on 16 vCPUs (AMD EPYC, Intel Xeon)."]}